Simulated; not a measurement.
{"formula": "Ga2O3", "space_group": "Pbcn", "property": "point defect", "of": {"defect": "C on O's site", "site": ["O", "8d", 0.1538, 0.3925, 0.3971]}, "method": {"name": "r²SCAN supercell at one k-point, searched from several starting structures in PBEsol, relaxed in VASP, given its energies by single points in our DFT code, corrected for its size, and set against HSE06's band edges", "program": "VASP 6.6.1 for the supercells' structures, with our DFT code for their energies, our DFT code for the band edges and the permittivity, and pydefect 0.10.1 for the correction", "known_error": "Twenty-four acceptors' levels were 0.26 eV from measured ones on average, and mostly too deep; formation energies were 0.5 eV off for Schottky and Frenkel pairs, nearly all in halides, and a like calculation of neutral oxygen vacancies was 0.8 eV off. All those tests but the oxygen vacancies' had VASP's energies for the supercells, and not our DFT code's. The cells weren't relaxed again in our DFT code, which would usually change the energies only slightly. A capture's relaxation and emission peak are more sensitive to that."}, "notes": ["The remaining notes are on the crystal's structure and ground state.", "The gap in r²SCAN is typically 20 to 30% too narrow, by our tests."], "caution": "Some of these results are doubtful; see the notes after them.", "values": {"host_band_gap_eV": 4.3, "stable_charges": [4, 0, -1, -2], "further_charges_may_be_stable": true, "transition_levels": [{"charges": "+4/0", "above_valence_band_eV": 2.9, "below_conduction_band_eV": 1.4}, {"charges": "0/-1", "above_valence_band_eV": 2.96, "below_conduction_band_eV": 1.34}, {"charges": "-1/-2", "above_valence_band_eV": 3.76, "below_conduction_band_eV": 0.54}], "formation_energy_with_fermi_level_at_valence_band_top_eV": {"+4": -6.67, "+3": -3.42, "+2": -0.63, "+1": 2.21, "0": 4.92, "-1": 7.88, "-2": 11.64}, "formation_energy_with_fermi_level_in_mid_gap_eV": null, "growth_for_these_energies": {"favours_the_defect": "most", "chemical_potentials_from_elements_at_0_K_eV": {"C": 0.0, "O": -2.97}, "in_equilibrium_with": ["elemental C", "solid GaO from our own calculations"]}, "unpaired_electrons": {"+4": 0, "0": 0, "-1": 1, "-2": 0}}, "structure": {"cell": {"a": 7.351, "b": 4.996, "c": 5.11}, "sites": [["Ga", "8d", 0.1138, 0.2473, 0.0286], ["O", "4c", 0, 0.9525, 0.25], ["O", "8d", 0.1538, 0.3925, 0.3971]], "relaxed_in": "r²SCAN", "starting_structure": "a calculated one from the Materials Cloud three-dimensional crystals database, as copied in the data set Massive Atomic Diversity"}, "ground_state": {"method": "r²SCAN", "program": "our DFT code", "energy_above_hull_meV_per_atom": 77, "magnetic_order": "none"}, "notes_on_the_results": {"notes": ["Charges from +4 to −2 were calculated, in a supercell of 80 atoms whose images lie 10.0 Å apart. There, at one mean-value k-point, away from Γ, VASP relaxed 23 defect structures with PBEsol, and then, with r²SCAN, the best at each charge that the defect held. A relaxation stops, often at its first step in the second functional, once it is predicted to gain under 4 meV more in the first or 8 meV in the second, and that gain is counted. One that runs out of steps may have up to 50 meV left. The size correction (after Kumagai and Oba) uses a static permittivity of 13.2 to 19.3 by axis. Of two sites it is on the one that is lowest at a charge of −2, by 0.48 eV in PBEsol. Its other charges were started only there, and on another site its levels may differ.", "Aligned by the mean electrostatic potential, HSE06's valence-band top lies 0.80 eV below r²SCAN's, and its conduction-band bottom 0.26 eV above r²SCAN's, whose gap is 3.24 eV with the supercell's settings. Unless it is said below, a deep level stays put while those edges move, so its depth changes by that edge's shift.", "The formation energies and levels are from single points in our DFT code with r²SCAN, at the same k-point, on the structures that VASP relaxed: the perfect cell's and the defect's at charges of +4, +3, +2, +1, 0, −1 and −2. The elements' energies are our DFT code's too, as the chemical potentials are. The structures, the spins, the orbitals that decide which states count and the relaxation that follows a capture are VASP's. So are r²SCAN's own gap and band edges above, and the energy by which the perfect crystal traps a carrier, which therefore compares only roughly with the energies here.", "The level (+4/0) takes more than one electron at once (negative U), and there the charge +3 lies 0.35 eV higher, +2 lies 0.24 eV higher and +1 lies 0.19 eV higher.", "At a charge of −2, it has 4 Ga at 1.90 to 1.96 Å, where O had 4 Ga at 1.94 to 2.13 Å. At a charge of −1, with one unpaired electron and 55% of the atoms' spin on one C, it has 4 Ga at 1.92 to 2.15 Å, where O had 4 Ga at 1.94 to 2.13 Å. At a charge of 0, it has 1 O at 1.62 Å and 3 Ga at 1.86 to 2.02 Å, where O had 4 Ga at 1.94 to 2.13 Å (of which 1 Ga is now 2.96 Å away), and lies 0.7 Å off the site. At a charge of +4, it has 3 O at 1.38 to 1.43 Å and 1 Ga at 1.92 Å, where O had 4 Ga at 1.94 to 2.13 Å (of which 3 Ga are now 2.63 to 3.04 Å away), and lies 1.2 Å off the site, and one O atom has moved 2.3 Å towards the defect's site.", "At a charge of +2 it or the atoms near it can rearrange, but the best such structure that was found misses being stable by 0.24 eV where it comes nearest: it has 2 O at 1.48 Å and 2 Ga at 1.95 to 2.28 Å, where O had 4 Ga at 1.94 to 2.13 Å (of which 2 Ga are now 2.15 to 2.75 Å away), and lies 0.7 Å off the site, and one O atom has moved 1.0 Å towards the defect's site.", "O₂ is taken as no richer than at 1000 K and 1 bar, and all else is at 0 K. With the Fermi level less than 1.67 eV above the valence-band top its energy is below zero, so it would form until it had pushed the Fermi level back.", "The size correction reaches 1.7 eV, so the energy at a charge of +4 is less sure. No charge more positive than +4 was calculated, though it may reach one, so a level may be missing, and the formation energy too high. Only the nearest neighbours are listed, so longer bonds may be left out. HSE06 often makes so wide a gap too narrow, by a few tenths of an eV or, in the widest, by over 2 eV, so levels may lie further from one edge or both than is given, and one just inside the true gap may be missed. The edges' error also passes into the formation energies of charged states, and of those with a shallow or localised carrier.", "With two or more holes, this defect may have a lower structure than the search found, since the atoms around it can then bond or move in more ways than were tried. So the values that this is likeliest to change aren't given, and the others are for the structures that were found.", "The remaining notes are on the crystal's structure and ground state.", "The crystal lies 77 meV per atom above another structure of this formula, a measured one (COD 2004987) in space group C2/m."]}, "run_times": {"this_property": ["Our DFT code, r²SCAN single point (20 atoms, 75 k-points): 8 s on 4 vCPUs (AMD EPYC).", "Our DFT code, HSE06 single point with band energies (20 atoms, 36 k-points, bands at 4 k-points): 67 s on 16 vCPUs (AMD EPYC).", "Our DFT code, r²SCAN single point with band energies (20 atoms, 96 k-points, bands at 4 k-points): 11 s on 4 vCPUs (AMD EPYC).", "Our DFT code, r²SCAN DFPT Γ-point phonons, permittivity and Born charges with their ground state (20 atoms, 75 k-points, further k-points of its own for the field's response): 37 s on 16 vCPUs (AMD EPYC).", "pydefect, finite-size charge corrections, 28 runs: 1 to 3 s each on 4 vCPUs (AMD EPYC), summing to 59 s.", "Our DFT code, r²SCAN single point, 8 runs (80 atoms, 1 k-point): from 24 s to 84 s (spin-polarised, charged cell) on 4 vCPUs (Intel Xeon), summing to 7.2 min.", "Its runs, timed or not, include those on the perfect crystal, and any on an element, but not those behind its hull of competing phases."]}}